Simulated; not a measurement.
{"material": "amorphous Al₆₂Ti₃₈ oxide", "nominal_atomic_percent": {"Al": 23.05, "O": 62.83, "Ti": 14.13}, "how_its_cells_were_made": "The learned potential PET-MAD-S 1.6 cooled 6 melts of about 100 atoms (starting temperature 3000 to 3400 K) at 65 to 74 K/ps, with its pressure corrected to DFT's, to 45% of their starting temperature, and then to 300 K in a few ps. VASP, in r²SCAN+rVV10 without spin, then relaxed each glass's atoms and volume at 0 K. Springs kept the hot anions from pairing. So fast a quench leaves more disorder than a real glass has, and the composition may really crystallise or unmix.", "cell": "Number 4 of 6. One cell's values scatter about the glass's.", "atoms_in_the_cell": {"Al": 24, "O": 64, "Ti": 14}, "structure": {"method": "A learned potential's quench, last relaxed in r²SCAN+rVV10 by our DFT code.", "cubic_cell_side_angstrom": 10.203, "positions_angstrom": {"Al": [[7.84, 8.57, 6.33], [9.92, 10.11, 4.38], [7.11, 1.13, 3.44], [2.78, 6.47, 7.32], [2.94, 0.98, 4.14], [1.73, 9.6, 2.25], [3.03, 9.09, 7.83], [7.95, 1.26, 6.89], [6.53, 2.89, 5.33], [9.38, 5.52, 0.8], [4.12, 4.56, 0.28], [6.55, 5.62, 2.61], [1.12, 10.13, 9.6], [5.14, 9.23, 4.62], [10.07, 2.17, 2.79], [4.85, 1.06, 6.94], [5.45, 6.17, 8.06], [1.93, 8.34, 4.8], [9.13, 2.71, 9.68], [9.94, 7.46, 8.43], [1.02, 4.67, 8.46], [9.23, 8.71, 0.43], [5.63, 2.86, 8.76], [1.1, 0.91, 6.61]], "O": [[1.95, 0.3, 7.98], [9.97, 6.11, 4.81], [9.94, 9.15, 8.91], [3.98, 6.23, 0.8], [2.32, 1.7, 5.58], [8.45, 8.12, 2.06], [4.81, 3.32, 5.34], [2.29, 4.21, 9.82], [4.68, 9.7, 7.78], [7.18, 3.06, 9.81], [9.82, 4.81, 7.08], [9.29, 6.99, 10.04], [0.45, 9.58, 1.02], [8.91, 2.58, 1.37], [2.19, 6.62, 4.0], [5.97, 7.18, 1.98], [3.9, 1.97, 3.0], [1.16, 3.24, 2.03], [2.4, 8.79, 9.49], [7.54, 9.86, 7.52], [2.93, 9.48, 3.74], [7.88, 5.03, 1.61], [2.71, 0.67, 0.98], [2.63, 4.04, 4.61], [9.88, 4.36, 9.72], [2.4, 4.77, 7.24], [3.99, 2.42, 7.7], [8.86, 0.89, 3.28], [3.88, 7.07, 8.6], [4.42, 6.06, 6.49], [4.52, 7.66, 4.18], [7.48, 6.25, 4.21], [8.02, 3.78, 5.75], [5.53, 1.12, 9.44], [5.17, 4.63, 8.97], [0.56, 8.54, 3.44], [6.74, 2.98, 3.52], [5.13, 5.43, 3.75], [5.48, 4.28, 1.65], [0.95, 9.62, 5.61], [2.97, 4.83, 2.43], [7.1, 1.17, 5.24], [4.47, 0.47, 5.32], [6.34, 2.17, 7.2], [8.83, 7.31, 7.06], [2.77, 8.08, 1.77], [2.63, 8.02, 6.45], [9.59, 1.2, 5.9], [1.18, 6.51, 8.3], [0.05, 3.4, 4.24], [6.77, 5.83, 6.76], [6.2, 8.3, 5.76], [1.1, 2.81, 7.24], [6.24, 9.69, 3.31], [7.61, 9.46, 0.17], [4.02, 2.73, 0.35], [6.32, 7.63, 8.75], [0.61, 1.74, 9.88], [5.08, 9.23, 0.53], [0.11, 5.87, 2.29], [6.32, 1.37, 1.72], [8.71, 8.78, 4.81], [8.89, 2.28, 7.97], [1.13, 0.9, 3.3]], "Ti": [[6.7, 8.75, 1.76], [2.0, 2.6, 0.53], [3.73, 7.91, 0.16], [1.23, 4.81, 3.43], [3.59, 6.66, 2.79], [7.11, 3.17, 1.43], [5.66, 6.51, 5.25], [4.65, 1.06, 0.87], [8.51, 5.63, 6.03], [9.33, 7.33, 3.61], [6.31, 9.37, 8.96], [3.0, 3.29, 6.37], [9.83, 3.16, 6.17], [4.21, 3.7, 3.53]]}}, "density": {"method": "The volume that VASP's r²SCAN+rVV10 gave after the learned potential's quench.", "known_error": "It was 4% from the measured density (root mean square) in 45 oxide glasses and dense films.", "g_per_cm3": 3.66}, "thermal_conductivity": {"method": "Calculated by the harmonic theory of Allen and Feldman, in r²SCAN+rVV10 without spin, by our plane-wave PAW DFT code. That relaxed the cell's atoms again at its volume, to 0.003 eV/Å, and found its force constants by perturbation theory, at 500 eV and Γ. They were interpolated to 4×4×4 wavevectors, with the long-ranged forces of the Born charges. A mode's diffusivity sums its couplings to the others by the heat flux, and we gave that sum's delta function a Gaussian's standard deviation of 1.4 meV, which is four spacings of the lower half of the modes. The modes have Bose–Einstein statistics, and the structure is frozen at every temperature. Anharmonicity, the long free paths of sound waves, any electrons' heat and a film's interfaces are left out.", "known_error": "It usually reads low, and it failed its check on films. For about 55 bulk oxide glasses at room temperature, it gave a median 0.8 of the measured value, and 0.65 to 1.1 for eight in ten. About a quarter of those were measured as diffusivities, which we multiplied by our own heat capacities. For 19 oxide and nitride films the median was 0.8 too, but that range was 0.5 to 1.6, and it predicted the changes between one laboratory's films no better than assuming none. In–Zn and In–Ga–Zn oxides read 0.45 to 0.75, and no oxide of Hf or Zr could be checked. Other temperatures are nearly unchecked, and the cold values can be much lower still, as Si₃N₄'s was at 100 K.", "at_300_k_w_per_m_k": 1.46, "along_x_y_and_z_at_300_k_w_per_m_k": [1.39, 1.53, 1.47], "by_temperature_w_per_m_k": {"100 K": 0.542, "150 K": 0.873, "200 K": 1.13, "250 K": 1.32, "300 K": 1.46, "400 K": 1.64, "500 K": 1.75, "600 K": 1.81}}, "dielectric_response": {"method": "Perturbation theory in r²SCAN+rVV10 by our DFT code, on a shifted 2×2×2 mesh, with the ions' part from the harmonic modes at Γ. One soft mode can dominate that part in a cell.", "known_error": "These weren't themselves checked against measurements. In 356 oxide cells both constants were a median 2% above those of a method in VASP, whose static constant erred by about 25% against measured oxides. That one was 1.6 to 1.8 times too high for five of nine films with much La or Zr, and only 0.4 to 0.6 of the four highest measured constants, those of Nb₂O₅, SrTa₂O₆, LaLuO₃ and a bismuth borate.", "electronic_dielectric_constant": 4.02, "static_dielectric_constant": 24.1, "mean_born_charges_e": {"Al": 3.12, "O": -2.17, "Ti": 4.57}}, "run_times": ["r²SCAN+rVV10 relaxation, perturbation theory with a field and Allen–Feldman sums in our DFT code (102 atoms): 421 s on 16 vCPUs (AMD EPYC)."]}